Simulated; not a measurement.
{"formula": "LaPdBi", "space_group": "F-43m", "property": "the elastic constants, and the bulk, shear and Young's moduli", "method": {"name": "small strains, starting from the crystal as relaxed in r²SCAN+D3", "program": "our DFT code", "run_in": "r²SCAN+D3", "as_run": ["Our DFT code strained the relaxed crystal, in r²SCAN+D3."], "in_general": "The cell is strained slightly along each independent direction, its atoms are relaxed, and the elastic constants are read from the stresses, in the ground state's own method and magnetic order. The moduli are Hill's means for a dense polycrystal at 0 K. They say how a perfect crystal gives at first, and nothing of when it yields or breaks. Our DFT code, VASP or ABINIT gives the forces and stresses, and our own scripts fit the constants to them. Outside our DFT code they also relax the atoms, and they correct VASP's stress for its cutoff."}, "notes": ["Our DFT code strained the relaxed crystal, in r²SCAN+D3."], "structure": {"cell": {"a": 6.883}, "sites": [["La", "4a", 0, 0, 0], ["Pd", "4c", 0.25, 0.25, 0.25], ["Bi", "4b", 0.5, 0.5, 0.5]], "relaxed_in": "r²SCAN+D3", "starting_structure": "a calculated one from the Materials Project"}, "values": {"bulk_modulus_in_GPa": 80, "shear_modulus_in_GPa": 37, "Young's_modulus_in_GPa": 95}, "notes_on_the_results": {"notes": ["Elastic constants in GPa (atoms relaxed under strains of about 1%): C₁₁ = 142, C₁₂ = 49.0, C₄₄ = 31.2.", "A polycrystal, by Hill's mean: bulk modulus 79.9 GPa, shear modulus 36.6 GPa, Young's modulus 95.2 GPa, Poisson's ratio 0.30."]}, "run_times": {"this_calculation": ["Our DFT code, r²SCAN+D3 relaxation in a fixed cell for the elastic constants, 2 runs (3 atoms, 15×15×15 k-mesh, 5 steps): 34 to 38 s each on 16 vCPUs (AMD EPYC)."]}}